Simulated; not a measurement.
{"formula": "CaZrO3", "space_group": "Pbam", "property": "refractive index and optical absorption", "method": {"name": "r²SCAN by independent particles, moved to HSE06's gap, without excitons, local fields, phonons or spin–orbit coupling", "program": "dft", "known_error": "In our tests on 54 crystals with direct gaps over 1.2 eV, it missed the refractive index measured below the gap by 3% on average, while Abbe numbers were about a quarter too high, and absorption near the edge was often only half the measured."}, "notes": ["The remaining notes are on the crystal's structure and ground state.", "The gap in r²SCAN is typically 20 to 30% too narrow, by our tests."], "values": {"refractive_index_at_long_wavelengths": 1.98, "electronic_permittivity": 3.94, "refractive_index_at_589_nm": 2.02, "refractive_index_at_589_nm_by_polarisation": {"along a": 2.01, "along b": 2.03, "along c": 2.02}, "birefringence_at_long_wavelengths": 0.017, "birefringence_at_589_nm": 0.017, "abbe_number": 38, "onset_of_direct_absorption_at_1_per_μm_eV": 5.73, "onset_above_band_gap_eV": 0.39, "onset_of_direct_absorption_at_10_per_μm_eV": 6.02, "direct_absorption_at_589_nm_per_μm": 0, "efficiency_of_an_ideal_solar_cell_0.5_μm_thick_by_direct_absorption_percent": 0.0}, "measured": ["Measured on CaZrO3 (orthorhombic perovskite, Pnma): refractive index 2.05 (at 589 nm, least principal value).", "Measured on CaZrO3 (orthorhombic perovskite, Pnma): refractive index 2.06 (at 589 nm, greatest principal value)."], "structure": {"cell": {"a": 5.755, "b": 11.332, "c": 8.026}, "sites": [["Ca", "4g", 0.2119, 0.1371, 0], ["Ca", "4h", 0.2447, 0.1119, 0.5], ["Zr", "8i", 0.2421, 0.3746, 0.2502], ["O", "4e", 0, 0, 0.3108], ["O", "4f", 0, 0.5, 0.32], ["O", "4g", 0.2316, 0.932, 0], ["O", "4h", 0.2462, 0.8166, 0.5], ["O", "8i", 0.0233, 0.7413, 0.1851]], "relaxed_in": "r²SCAN", "starting_structure": "a calculated one from the Alexandria database"}, "ground_state": {"method": "r²SCAN", "program": "dft", "energy_above_hull_meV_per_atom": 27, "magnetic_order": "none"}, "notes_on_the_results": {"notes": ["Every transition is moved up by 1.03 eV, which makes the least direct gap 5.33 eV, as in HSE06. That is also its band gap.", "The transition across r²SCAN's least direct gap, at Γ, is weak: its Kane energy 2|p|²/m is 0.02 eV, as a mean over polarisations (0.05 along a, 0.00 along b and 0.00 along c). The first transition at that point whose mean Kane energy is 1 eV or more lies 0.56 eV higher.", "Direct absorption that is under 1 per μm, but can still matter in a thick piece, begins at the least direct gap of 5.33 eV.", "Some polarisation reaches 1 per μm at 5.71 eV, and at 5.86 eV all of them do, a spread of 0.15 eV. By axis, it is first reached at 5.71 eV along a, 5.72 eV along b and 5.86 eV along c.", "Up to 12 eV, the mean ε₂, smoothed by 0.1 eV, has peaks of 6.9 at 7.5 eV, 5.5 at 9.2 eV and 4.8 at 11.0 eV.", "The onsets share the error of HSE06's gap. In our tests on crystals other than halides to which it gave 4 to 6 eV, HSE06 missed 14 measured band gaps by 0.4 eV on average, nearly always too narrow, and 28 edges of absorption by as much, either way.", "The remaining notes are on the crystal's structure and ground state.", "The crystal lies 27 meV per atom above another structure of this formula, a measured one (COD 1532747) in space group Pnma."]}, "run_times": {"this_property": ["HSE06 single point with band energies (40 atoms, 18 k-points, bands at 7 k-points): 26 s on 16 vCPUs (AMD EPYC).", "r²SCAN single point with independent-particle optics (40 atoms, 36 k-points, 18-point k-mesh for the optics, 355 bands, k·p interpolation between the k-points): 9.7 min on 4 vCPUs (Intel Xeon).", "r²SCAN single point with independent-particle optics (40 atoms, 36 k-points, 1 k-point for the optics, 147 empty bands): 33 s on 16 vCPUs (Intel Xeon).", "Together these used 55 vCPU-minutes."]}}